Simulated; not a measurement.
{"formula": "Cu2Mn2O7", "space_group": "Fdd2", "property": "band gap", "method": {"name": "HSE06, without phonons or spin–orbit coupling", "program": "dft", "known_error": "In our tests on 44 magnetic insulators of 3d metals, HSE06 missed the measured gap, mostly an edge of absorption, by 0.7 eV on average, and was usually too wide."}, "notes": ["The least direct gap is taken within one spin.", "HSE06's band edges were sought on its k-mesh, at points where the ground state's bands lie at or near their edges, and where its own levels pointed to a narrower gap. So a place that symmetry doesn't fix is usually taken from those bands, and is only rough.", "HSE06 can hold up moments and open a false gap in a compound that is really a metal, as many with one d electron or a mixed valence are.", "Coordinates of k are in the reciprocal axes of the conventional cell.", "The remaining notes are on the crystal's structure and ground state.", "r²SCAN binds monovalent Cu in oxides too weakly against divalent Cu and the metal, by about 0.1 eV for each Cu atom in our test against measurement. So it makes Cu₂O unstable against CuO and Cu, though the real one is stable.", "r²SCAN+U can choose the wrong magnetic order, or give one to a crystal that really has none."], "structure": {"cell": {"a": 8.012, "b": 20.019, "c": 6.43}, "sites": [["Cu", "16b", 0.0998, 0.0816, 0], ["Mn", "16b", 0.0999, 0.3027, 0.74], ["O", "8a", 0, 0, 0.3802], ["O", "16b", 0.0685, 0.2436, 0.2701], ["O", "16b", 0.0871, 0.3561, 0.5293], ["O", "16b", 0.0667, 0.0869, 0.7039]], "relaxed_in": "r²SCAN+U (U = 1.7 eV on Mn)", "starting_structure": "a guess, made by putting other elements into another crystal's structure, and relaxing or resizing it with learned potentials"}, "values": {"band_gap_eV": 2.33, "gap_type": "indirect", "valence_top_at": "near k = (0.49, 0, 0.29)", "conduction_bottom_at": "near k = (0, 0, 0.69)", "least_direct_gap_eV": 2.48, "least_direct_gap_at": "zone-boundary point k = (0.5, 0.5, 0.5)", "sizes_of_the_largest_moments_within_atomic_spheres_μB": {"Mn": 1.58, "Cu": 0.73, "O": 0.12}}, "ground_state": {"method": "r²SCAN+U", "program": "dft", "energy_above_hull_meV_per_atom": 231, "band_gap_eV": 0.5, "magnetic_order": "ferrimagnetic"}, "notes_on_the_results": {"notes": ["Both edges belong to the majority spin."]}, "run_times": {"this_property": ["HSE06 single point with band energies (22 atoms, 32 k-points, bands at 5 k-points, spin-polarised): 93 s on 16 vCPUs (AMD EPYC)."]}}